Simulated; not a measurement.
{"formula": "BaZnAsF", "space_group": "P4/nmm", "property": "shifts of the vibrations at Γ with pressure", "method": {"name": "harmonic modes at Γ, from force constants by perturbation theory in r²SCAN, in cells with 2% less and more volume, with the shape and atoms relaxed", "program": "The DFT code, with our own scripts for the modes and their slopes", "known_error": "In our tests on 14 insulators without moments, half of 62 measured slopes, all under 10 cm⁻¹ per GPa, were met within 0.4, and nine in ten within 1.1."}, "notes": ["A Grüneisen parameter is −d ln ν/d ln V, and a slope is that times the frequency over the bulk modulus, both at zero pressure and 0 K.", "In our tests, two codes' Grüneisen parameters differed by up to 0.15 for lines above 170 cm⁻¹, and mostly by up to 0.4 for those from 90 to 150, and none under 90 was compared. For a line near 90 cm⁻¹ that pressure softens fast, they were −5.9 and −4.4.", "Polar modes are taken at their transverse frequencies."], "values": {"highest_mode_slope_cm-1_per_GPa": 5.7, "highest_mode_gruneisen_parameter": 1.14, "least_gruneisen_parameter_of_modes_from_50_cm-1": 0.6, "modes": [{"frequency_cm-1": 68, "symmetry": "Eu", "allowed_in": "infrared", "gruneisen_parameter": 3.2, "slope_cm-1_per_GPa": 3.9, "kinetic_energy_and_motion": "Zn 40%, Ba 40%"}, {"frequency_cm-1": 71, "symmetry": "Eg", "allowed_in": "Raman", "gruneisen_parameter": 0.6, "slope_cm-1_per_GPa": 0.8, "kinetic_energy_and_motion": "Ba 42%, As 40%, Zn 18%"}, {"frequency_cm-1": 82, "symmetry": "A2u", "allowed_in": "infrared", "gruneisen_parameter": 2.4, "slope_cm-1_per_GPa": 3.6, "kinetic_energy_and_motion": "Ba 47%, As 34%, Zn 18%"}, {"frequency_cm-1": 94, "symmetry": "Eg", "allowed_in": "Raman", "gruneisen_parameter": 1.7, "slope_cm-1_per_GPa": 2.9, "kinetic_energy_and_motion": "Ba 55%, Zn 24%, As 20%"}, {"frequency_cm-1": 128, "symmetry": "B1g", "allowed_in": "Raman", "gruneisen_parameter": 1.4, "slope_cm-1_per_GPa": 3.2, "kinetic_energy_and_motion": "Zn 100%; stretches Zn–As"}, {"frequency_cm-1": 136, "symmetry": "A1g", "allowed_in": "Raman", "gruneisen_parameter": 1.1, "slope_cm-1_per_GPa": 2.8, "kinetic_energy_and_motion": "Ba 92%"}, {"frequency_cm-1": 142, "symmetry": "Eu", "allowed_in": "infrared", "gruneisen_parameter": 2.1, "slope_cm-1_per_GPa": 5.5, "kinetic_energy_and_motion": "As 60%, Zn 37%; stretches Zn–As"}, {"frequency_cm-1": 167, "symmetry": "Eg", "allowed_in": "Raman", "gruneisen_parameter": 1.9, "slope_cm-1_per_GPa": 5.9, "kinetic_energy_and_motion": "Zn 58%, As 40%; stretches Zn–As"}, {"frequency_cm-1": 182, "symmetry": "A1g", "allowed_in": "Raman", "gruneisen_parameter": 1.04, "slope_cm-1_per_GPa": 3.5, "kinetic_energy_and_motion": "As 92%; stretches Zn–As"}, {"frequency_cm-1": 204, "symmetry": "Eu", "allowed_in": "infrared", "gruneisen_parameter": 1.66, "slope_cm-1_per_GPa": 6.2, "kinetic_energy_and_motion": "F 88%; stretches Ba–F"}, {"frequency_cm-1": 206, "symmetry": "A2u", "allowed_in": "infrared", "gruneisen_parameter": 1.07, "slope_cm-1_per_GPa": 4.0, "kinetic_energy_and_motion": "Zn 52%, As 29%, F 19%; stretches Zn–As"}, {"frequency_cm-1": 206, "symmetry": "B1g", "allowed_in": "Raman", "gruneisen_parameter": 1.68, "slope_cm-1_per_GPa": 6.3, "kinetic_energy_and_motion": "F 100%; stretches Ba–F"}, {"frequency_cm-1": 261, "symmetry": "Eg", "allowed_in": "Raman", "gruneisen_parameter": 1.22, "slope_cm-1_per_GPa": 5.8, "kinetic_energy_and_motion": "F 98%; stretches Ba–F"}, {"frequency_cm-1": 277, "symmetry": "A2u", "allowed_in": "infrared", "gruneisen_parameter": 1.14, "slope_cm-1_per_GPa": 5.7, "kinetic_energy_and_motion": "F 73%; stretches Ba–F"}], "bulk_modulus_GPa": 55, "percent_change_of_axes_for_1_percent_of_volume": {"a": 0.28, "c": 0.44}}, "measured": ["Measured: bulk modulus 56 GPa (powder, synchrotron XRD in a diamond anvil cell to 17.5 GPa)."], "structure": {"origin_choice": 2, "cell": {"a": 4.234, "c": 9.566}, "sites": [["Ba", "2c", 0.25, 0.25, 0.3366], ["Zn", "2a", 0.75, 0.25, 0], ["As", "2c", 0.25, 0.25, 0.8455], ["F", "2b", 0.75, 0.25, 0.5]], "relaxed_in": "r²SCAN", "starting_structure": "a calculated one from the Materials Project"}, "ground_state": {"method": "r²SCAN", "program": "dft", "energy_above_hull_meV_per_atom": 0, "magnetic_order": "none"}, "notes_on_the_results": {"notes": ["A separate calculation of its harmonic spectrum, by frozen waves, found no imaginary mode at its own wavevectors.", "The remaining notes are on the crystal's structure and ground state.", "At its size, the gap in r²SCAN is typically 20 to 40% too narrow, by our tests, and can be under half the real one."]}, "run_times": {"this_property": ["r²SCAN relaxation in a fixed cell, 5 runs (8 atoms, 256 k-points): from 13 s (2 steps) to 21 s (3 steps) on 4 vCPUs, summing to 82 s.", "r²SCAN DFPT Γ-point phonons with their ground state, 3 runs (8 atoms, 256 k-points): 29 to 31 s each on 16 vCPUs (AMD EPYC), summing to 90 s.", "Together these used 29 vCPU-minutes."]}}